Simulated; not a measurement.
{"formula": "Rh2O3", "space_group": "R-3c", "property": "formation and cohesive energy", "units": {"formation energy": "eV per atom", "cohesive energy": "eV per atom"}, "notes": ["These energies are for 0 K, without zero-point motion, and without spin–orbit coupling unless their method names it.", "The starting structure is a calculated one from the Materials Project, with 10 atoms in the primitive cell.", "A method without structure_from relaxed the crystal itself. Its time sums all of its runs on this crystal, with any search of magnetic orders. A method with structure_from starts from that ground state, whose runs its time leaves out, and so does one with relaxed_again_from, which then relaxes the crystal by its own method. Runs on elements and free atoms, which many crystals share, are mostly left out too. Machines differ, so like runs' times can differ severalfold. K-points are counted before symmetry."], "calculated": {"learned potentials": [{"method": "MACE-MPA-0 (a learned potential that was trained on PBE), at its own relaxed structure and not DFT's", "program": "UPET 0.3.1; MACE 0.3.16; ASE 3.30", "values": {"formation energy": -0.597}, "vCPU_hours": 0.27, "longest_run": "The learned potentials MACE-MPA-0, PET-MAD, PET-OMat and PET-OMATPES, relaxation in each (8 atoms): 48 s on 4 vCPUs (AMD EPYC)", "time_is_shared_with": ["PET-MAD", "PET-OMATPES", "PET-OMat"]}, {"method": "PET-MAD (a learned potential that was trained on r²SCAN), at its own relaxed structure and not DFT's", "program": "UPET 0.3.1; MACE 0.3.16; ASE 3.30", "values": {"formation energy": -0.889}, "vCPU_hours": 0.27, "longest_run": "The learned potentials MACE-MPA-0, PET-MAD, PET-OMat and PET-OMATPES, relaxation in each (8 atoms): 48 s on 4 vCPUs (AMD EPYC)", "time_is_shared_with": ["PET-OMATPES", "PET-OMat", "MACE-MPA-0"]}, {"method": "PET-OMat (a learned potential that was trained on PBE), at its own relaxed structure and not DFT's", "program": "UPET 0.3.1; MACE 0.3.16; ASE 3.30", "values": {"formation energy": -0.691}, "vCPU_hours": 0.27, "longest_run": "The learned potentials MACE-MPA-0, PET-MAD, PET-OMat and PET-OMATPES, relaxation in each (8 atoms): 48 s on 4 vCPUs (AMD EPYC)", "time_is_shared_with": ["PET-MAD", "PET-OMATPES", "MACE-MPA-0"]}, {"method": "PET-OMATPES (a learned potential that was trained on r²SCAN), at its own relaxed structure and not DFT's", "program": "UPET 0.3.1; MACE 0.3.16; ASE 3.30", "values": {"formation energy": -0.865}, "vCPU_hours": 0.27, "longest_run": "The learned potentials MACE-MPA-0, PET-MAD, PET-OMat and PET-OMATPES, relaxation in each (8 atoms): 48 s on 4 vCPUs (AMD EPYC)", "time_is_shared_with": ["PET-MAD", "PET-OMat", "MACE-MPA-0"]}], "the local density approximation": [{"method": "LDA", "program": "our DFT code", "notes": ["Its PAW files were made for PBE, and in tests two programs' LDA formation energies typically differed by 0.01 eV per atom, and by 0.02 in oxides."], "values": {"formation energy": -0.988}, "vCPU_hours": 0.047, "longest_run": "Our DFT code, LDA relaxation (10 atoms, 6×6×6 k-mesh, 5 steps): 11 s on 4 vCPUs (AMD EPYC)"}], "GGAs": [{"method": "BLYP", "program": "our DFT code", "values": {"formation energy": -0.773}, "vCPU_hours": 0.058, "longest_run": "Our DFT code, BLYP relaxation (10 atoms, 6×6×6 k-mesh, 8 steps): 18 s on 4 vCPUs (AMD EPYC)"}, {"method": "PBE", "program": "VASP 6.6.1", "values": {"formation energy": -0.669}}, {"method": "PBE", "program": "our DFT code", "values": {"formation energy": -0.666}, "vCPU_hours": 0.039, "longest_run": "Our DFT code, PBE single point with band energies (10 atoms, 6×6×6 k-mesh, bands at 163 k-points): 8 s on 4 vCPUs (AMD EPYC)"}, {"method": "PBEsol", "program": "our DFT code", "values": {"formation energy": -0.743}, "vCPU_hours": 0.039, "longest_run": "Our DFT code, PBEsol single point with band energies (10 atoms, 6×6×6 k-mesh, bands at 162 k-points): 9 s on 4 vCPUs (AMD EPYC)"}, {"method": "PBEsol", "program": "VASP 6.6.1", "values": {"formation energy": -0.749}}, {"method": "revPBE", "program": "our DFT code", "values": {"formation energy": -0.52}, "vCPU_hours": 0.047, "longest_run": "Our DFT code, revPBE relaxation (10 atoms, 6×6×6 k-mesh, 6 steps): 13 s on 4 vCPUs (AMD EPYC)"}, {"method": "RPBE", "program": "our DFT code", "values": {"formation energy": -0.51}, "vCPU_hours": 0.052, "longest_run": "Our DFT code, RPBE relaxation (10 atoms, 6×6×6 k-mesh, 6 steps): 19 s on 4 vCPUs (Intel Xeon)"}], "GGAs with dispersion forces": [{"method": "BEEF-vdW", "program": "VASP 6.6.1", "values": {"formation energy": -0.664}}, {"method": "optB86b-vdW", "program": "VASP 6.6.1", "values": {"formation energy": -0.826}}, {"method": "optB88-vdW", "program": "VASP 6.6.1", "values": {"formation energy": -0.9}}, {"method": "PBE+D3", "program": "our DFT code", "values": {"formation energy": -0.67}, "vCPU_hours": 0.053, "longest_run": "Our DFT code, PBE+D3 relaxation (10 atoms, 6×6×6 k-mesh, 6 steps): 18 s on 4 vCPUs (Intel Xeon)"}, {"method": "rev-vdW-DF2", "program": "VASP 6.6.1", "values": {"formation energy": -0.816}}, {"method": "revPBE+D3", "program": "our DFT code", "values": {"formation energy": -0.535}, "vCPU_hours": 0.054, "longest_run": "Our DFT code, revPBE+D3 relaxation (10 atoms, 6×6×6 k-mesh, 6 steps): 16 s on 4 vCPUs (Intel Xeon)"}, {"method": "rVV10", "program": "VASP 6.6.1", "values": {"formation energy": -0.882}}, {"method": "vdW-DF-cx", "program": "VASP 6.6.1", "values": {"formation energy": -0.77}}, {"method": "vdW-DF2", "program": "VASP 6.6.1", "values": {"formation energy": -0.986}}, {"method": "vdW-DF3-opt2", "program": "VASP 6.6.1", "values": {"formation energy": -0.851}}, {"method": "BEEF-vdW, with its ensemble's spread", "program": "VASP 6.6.1", "relaxed_again_from": "r²SCAN", "uncertainty_of_the_calculation": {"formation energy": 0.27}, "values": {"formation energy": -0.664}}], "meta-GGAs": [{"method": "LAK", "program": "VASP 6.6.1", "values": {"formation energy": -1.095}}, {"method": "MS2", "program": "VASP 6.6.1", "values": {"formation energy": -0.944}}, {"method": "revTPSS", "program": "VASP 6.6.1", "notes": ["In our tests this functional took one or more elements, which it isn't run on, to energies that seem too low by over 0.1 eV per atom. A compound could do the same."], "values": {"formation energy": -0.672}}, {"method": "r²SCAN", "program": "our DFT code", "values": {"formation energy": -0.887, "cohesive energy": 4.77}, "vCPU_hours": 0.072, "longest_run": "Our DFT code, r²SCAN relaxation (10 atoms, 6×6×6 k-mesh, 4 steps): 14 s on 4 vCPUs (AMD EPYC)"}, {"method": "r²SCAN", "program": "VASP 6.6.1", "values": {"formation energy": -0.898, "cohesive energy": 4.75}}, {"method": "r²SCAN", "program": "ABINIT 10.8.3", "notes": ["With this program's PAW files, the formation energies of some oxides, nitrides and fluorides lay 0.04 to 0.07 eV per atom from another program's in tests."], "values": {"formation energy": -0.878}}, {"method": "r²SCAN+D3", "program": "our DFT code", "values": {"formation energy": -0.89}, "vCPU_hours": 0.078, "longest_run": "Our DFT code, r²SCAN+D3 relaxation (10 atoms, 6×6×6 k-mesh, 7 steps): 21 s on 4 vCPUs (AMD EPYC)"}, {"method": "r²SCAN+D4", "program": "our DFT code", "values": {"formation energy": -0.914}, "vCPU_hours": 0.087, "longest_run": "Our DFT code, r²SCAN+D4 relaxation (10 atoms, 6×6×6 k-mesh, 7 steps): 21 s on 4 vCPUs (AMD EPYC)"}, {"method": "r²SCAN+rVV10", "program": "our DFT code", "values": {"formation energy": -0.928, "cohesive energy": 4.97}, "vCPU_hours": 0.089, "longest_run": "Our DFT code, r²SCAN+rVV10 single point (10 atoms, 8×8×8 k-mesh): 8 s on 4 vCPUs (AMD EPYC)"}, {"method": "SCAN", "program": "VASP 6.6.1", "values": {"formation energy": -0.98}}], "hybrid functionals": [{"method": "B3LYP", "program": "our DFT code", "values": {"formation energy": -0.993}, "vCPU_hours": 1.9, "longest_run": "Our DFT code, B3LYP relaxation (10 atoms, 108 k-points, 6 steps): 1.9 min on 16 vCPUs (Intel Xeon)"}, {"method": "HSE06", "program": "our DFT code", "values": {"formation energy": -0.882}, "vCPU_hours": 1.3, "longest_run": "Our DFT code, HSE06 relaxation (10 atoms, 108 k-points, 6 steps): 93 s on 16 vCPUs (Intel Xeon)"}, {"method": "HSE06", "program": "VASP 6.6.1", "values": {"formation energy": -0.873}, "notes_on_the_results": {"notes": ["Its formation energy is from fcc Rh (space group Fm-3m, ferromagnetic in the lowest state that our search found in HSE06, unlike the real metal) and O₂ molecules."]}}, {"method": "HSE06+D3", "program": "our DFT code", "values": {"formation energy": -0.845}, "vCPU_hours": 2.6, "longest_run": "Our DFT code, HSE06+D3 relaxation (10 atoms, 108 k-points, 6 steps): 4.7 min on 16 vCPUs (AMD EPYC)"}, {"method": "HSEsol", "program": "our DFT code", "values": {"formation energy": -0.953}, "vCPU_hours": 1.3, "longest_run": "Our DFT code, HSEsol relaxation (10 atoms, 108 k-points, 6 steps): 2.3 min on 16 vCPUs (Intel Xeon)"}, {"method": "PBE0", "program": "our DFT code", "values": {"formation energy": -0.919}, "vCPU_hours": 0.82, "longest_run": "Our DFT code, PBE0 single point (10 atoms, 108 k-points): 44 s on 16 vCPUs (AMD EPYC)"}, {"method": "r²SCAN0", "program": "our DFT code", "values": {"formation energy": -1.082}, "vCPU_hours": 1.4, "longest_run": "Our DFT code, r²SCAN0 relaxation (10 atoms, 108 k-points, 6 steps): 2.2 min on 16 vCPUs (Intel Xeon)"}, {"method": "r²SCANh", "program": "our DFT code", "values": {"formation energy": -0.954}, "vCPU_hours": 1.5, "longest_run": "Our DFT code, r²SCANh single point (10 atoms, 108 k-points, spin-polarised): 82 s on 16 vCPUs (Intel Xeon)"}], "the RPA": [{"method": "RPA", "program": "VASP 6.6.1", "structure_from": "r²SCAN", "uncertainty_of_the_calculation": {"formation energy": 0.03, "cohesive energy": 0.11}, "notes": ["The RPA's orbitals, r²SCAN's and not PBEsol's, were chosen here partly because they matched measured energies and volumes slightly better, in tests that may have included this crystal."], "values": {"formation energy": -0.81, "cohesive energy": 4.54}}], "quantum Monte Carlo and coupled clusters": [{"method": "diffusion Monte Carlo", "program": "QMCPACK 4.4.0; Quantum ESPRESSO 7.5", "structure_from": "r²SCAN", "uncertainty_of_the_calculation": {"cohesive energy": 0.08}, "notes": ["In our tests, compounds of Nb, Mo, Rh, Pd, W and Pt were bound too weakly, by up to 1.5 eV for each such atom, so the cohesive energy of Rh₂O₃ may be up to 0.60 eV per atom too low, beyond its error.", "Spin–orbit coupling, which is left out, lowers the free atoms by about 0.07 eV per atom, by measured or calculated levels, so the cohesive energy of Rh₂O₃ is too high by up to about that much, here and in a functional alike."], "values": {"cohesive energy": 4.31}}]}, "without_a_value": [{"methods": ["AM05 in VASP"], "why": "It ran, and gave no value of this that we count. Its report says: Elemental O couldn't be calculated in AM05, so there is no formation energy."}, {"methods": ["r²SCAN-L in VASP"], "why": "Our set-up doesn't run it."}, {"methods": ["OFR2 in VASP"], "why": "Our set-up doesn't run it."}, {"methods": ["AFQMC on cohesion, on r²SCAN in our DFT code"], "why": "It gave no result. Our DFT code calculated the energy by auxiliary-field quantum Monte Carlo (AFQMC) for the structure that r²SCAN relaxed, in a supercell of 10 atoms at one k-point, with a basis made from PBEsol's orbitals. VASP carried it to the infinite crystal by the random-phase approximation (RPA) on Hartree–Fock orbitals. There is no value, since the walk, which has no constraint, lost its mean phase in this supercell, so that its energy may be off by more than its error. Its energies give a cohesive energy of 4.80 ± 0.22 eV per atom, which is too unsure to count as a value. On the same structure, Hartree–Fock gives 1.71 eV per atom, and with the RPA's correlation on its orbitals it gives 3.77."}]}